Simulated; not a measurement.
{"formula": "Sr2RhIr2", "space_group": "Immm", "property": "electric field gradients and quadrupole couplings", "method": {"name": "r²SCAN", "program": "dft", "known_error": "These runs use the DFT code's usual PAW data, as the ground state did."}, "notes": ["The gradients are for atoms at rest. Vzz is the tensor's principal value of largest size. A coupling is the size of eQVzz/h, for the isotope's tabulated quadrupole moment Q (Stone, IAEA, INDC(NDS)-0833, 2021).", "Spin–orbit coupling is left out, which can move the gradients at and beside Ir. In our tests it moved some heavy elements' by next to nothing, and Bi's in Bi₂Se₃ by over half.", "The gradients are those of the magnetic state, whose order, uneven filling of the orbitals or slight distortion can give a site a gradient or an asymmetry that the structure's symmetry forbids. Where it makes a site's atoms differ, the largest is given. An NQR line leaves out the hyperfine field of that order, which would split it.", "The remaining notes are on the crystal's structure and ground state.", "The magnetic orders were compared without spin–orbit coupling, which is strong on Rh, and can change which is lowest.", "r²SCAN can give a metal moments that are too large, or that the real one lacks, and can choose the wrong order."], "caution": "Some of these results are doubtful; see the notes after them.", "values": {"sites": {"Sr": {"Vzz_1e21_V_per_m2": -7.49, "asymmetry": 0.25, "isotope": "87Sr", "quadrupole_coupling_size_MHz": 55.2, "highest_NQR_line_MHz": 9.16}, "Rh": {"Vzz_1e21_V_per_m2": 5.74, "asymmetry": 0.38}, "Ir": {"Vzz_1e21_V_per_m2": -15.2, "asymmetry": 0.13, "Vzz_axis": "along a", "isotope": "191Ir", "quadrupole_coupling_size_MHz": 299, "highest_NQR_line_MHz": 150}}}, "structure": {"cell": {"a": 4.705, "b": 4.959, "c": 9.701}, "sites": [["Sr", "4i", 0, 0, 0.3078], ["Rh", "2b", 0, 0.5, 0.5], ["Ir", "4g", 0, 0.2536, 0]], "relaxed_in": "r²SCAN", "starting_structure": "a calculated one from the Alexandria database"}, "ground_state": {"method": "r²SCAN", "program": "dft", "energy_above_hull_meV_per_atom": 13, "magnetic_order": "antiferromagnetic"}, "notes_on_the_results": {"notes": ["By Löwdin's projections in the DFT code, Ir's d orbitals hold 7.97 electrons, and dxy + dx²−y² − (dxz + dyz)/2 − dz² is −0.12, with z along the axis of Vzz. These counts move charge from anions to cations, so they compare only between sites with like neighbours, and to about 0.03 electron. A positive imbalance makes Vzz more positive, but uneven p orbitals, which aren't counted, often outweigh it.", "The gradient at Ir is less sure than the known error says.", "At Sr and Rh, a coarser mesh of k-points may change the gradient by up to a quarter, or by 0.04 × 10²¹ V/m² where it is small."]}, "run_times": {"this_property": ["r²SCAN single point with electric field gradients (10 atoms, 1,944 k-points, spin-polarised): 6.3 min on 16 vCPUs (Intel Xeon).", "r²SCAN single point with electric field gradients on a coarser k-mesh as a check (10 atoms, 882 k-points, spin-polarised): 68 s on 16 vCPUs (Intel Xeon).", "r²SCAN single point (10 atoms, 480 k-points, spin-polarised): 80 s on 16 vCPUs (AMD EPYC).", "Together these used 2.3 vCPU-hours."]}}